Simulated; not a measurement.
{"formula": "TlSr2RuO6", "space_group": "C2/m", "property": "magnetocrystalline anisotropy and orbital moments", "method": {"name": "r²SCAN with spin–orbit coupling, in the projected form, by second variation", "program": "dft", "known_error": "On insulators with first-row d³ or high-spin d⁵ ions in our tests, it missed the measured anisotropy by up to 0.35 meV per magnetic atom. On eight of those in the DFT code, second variation missed by up to 0.13 meV, which was half of that crystal's measured value, and gave the wrong sign for one with a tiny anisotropy. r²SCAN has no unique form for spins that can tilt. On 60 random magnets with small cells, in the DFT code but with older PAW data and coarser k-meshes, the spin–orbit part in its multicollinear form, which we trust less, differed from the projected form's by a median of 21%, and had the other sign for 6. In the projected form, second variation came within 10% of self-consistent runs for 56 of the 58 of those that had both."}, "notes": ["These values belong to the calculated collinear order, which may well not be the real one, and another order would have others.", "With so heavy an element, second variation can be a third off a self-consistent result.", "With 4d and 5d ions we have set three insulators against measurements, whose sizes are uncertain by a factor of two or three. For SrRu₂O₆ and NaOsO₃ r²SCAN gave the measured easy axis, but a smaller size, by up to about five times, or fifteen with canting left out. For (NH₄)₂ReF₆, with rubidium standing in for its ammonium, it gave about twice the size that a powder's susceptibility suggests, and the other sign.", "The anisotropy is for 0 K, and includes the dipolar energy. We haven't tested the orbital moments against measurements.", "An element's sites are numbered as they come in the structure.", "The remaining notes are on the crystal's structure and ground state.", "The magnetic orders were compared without spin–orbit coupling, which is strong on Ru, and can change which is lowest.", "r²SCAN can choose the wrong magnetic order, or give one to a crystal that really has none."], "caution": "The crystal's structure or ground state is in some doubt; see the notes after the results.", "structure": {"cell": {"a": 9.894, "b": 5.728, "c": 5.855, "beta": 124.71}, "sites": [["Tl", "2a", 0, 0, 0], ["Sr", "4i", 0.2465, 0, 0.7347], ["Ru", "2d", 0, 0.5, 0.5], ["O", "4i", 0.2701, 0, 0.1796], ["O", "8j", 0.0526, 0.2622, 0.3228]], "relaxed_in": "r²SCAN", "starting_structure": "a calculated one, made by putting other elements into a structure from the Materials Project or the Crystallography Open Database and relaxing it with the learned potential PET-OMat"}, "values": {"anisotropy_constant_MJ_per_m3": 0.081, "anisotropy_energy_meV_per_magnetic_atom": 0.069, "easy_axis": "[−0.16 1 −0.01]", "hard_axis": "[−0.01 −0.15 1]", "direction_is_clear_of_the_known_error": false, "orbital_moments_μB": {"spins along [−0.16 1 −0.01]": {"Ru": -0.027, "O1": 0.007, "O2": 0.002}, "spins along [0.97 0.31 1]": {"Ru": -0.025, "O1": -0.001, "O2": 0.006}}}, "ground_state": {"method": "r²SCAN", "program": "dft", "energy_above_hull_meV_per_atom": 16, "magnetic_order": "antiferromagnetic"}, "notes_on_the_results": {"notes": ["In the calculated order, spins are opposed in 2/3 of the Ru–Ru pairs at 5.72 Å and in half at 5.83 Å. The real crystal's pattern can be another.", "Spin–orbit coupling is added to the collinear state by second variation. In r²SCAN the spin moments within atomic spheres are Ru ±1.59, O1 ±0.12, O2 ±0.10 μB. Without spin–orbit coupling, and on a rough k-mesh, the gap is about 1.0 eV.", "The easiest direction comes out as [−0.16 1 −0.01]. Spins along [0.97 0.31 1] cost 0.069 meV per magnetic atom more, and along [−0.01 −0.15 1], the hardest, 0.247. The barrier between the first two is K = 0.081 MJ/m³, to within about 0.004 from the k-points and their smearing. In our tests on insulators semilocal functionals have missed by as much as this K, so which direction is easiest is in some doubt. The order has less symmetry than the crystal, and this is for the domain whose spins are reversed by the shortest step along [1 −1 0] and kept by that along [110].", "In meV per magnetic atom, the energy along [0.97 0.31 1] less that along [−0.16 1 −0.01] is made of +0.077 from spin–orbit coupling in second variation and −0.008 from the dipolar fields between the atoms (without a sample's shape). Half the change in each element's spin–orbit energy is Tl +0.001, Sr −0.010, Ru +0.083, O +0.005. That splits what two elements cause together equally between them, and would add up to the first part if second order were exact.", "Orbital moments are means over a site's atoms, projected on orthogonalised (Löwdin) atomic orbitals, in second variation, and positive where parallel to the atom's spin.", "The dipolar part is summed over the spin density of the run without spin–orbit coupling. It leaves out each atom's field on itself, taking an atom to be all the points that lie nearest to it.", "In its projected form, r²SCAN sees the spin density only along the direction that is being tested, so a tilt of the spins away from that direction has no exchange field.", "The finest k-mesh has 480 points, with a smearing of 0.05 eV. The directions are compared by their free energies at that smearing. The PAW data and the cutoff, of 594 eV, are the defaults of the DFT code.", "The remaining notes are on the crystal's structure and ground state.", "In its magnetic order, a distortion shifts atoms by up to 0.01 Å, which is averaged out in the structure that is given.", "Without a U, the gap in r²SCAN of a compound with moments on an open d shell can be several times too narrow."]}, "run_times": {"this_property": ["r²SCAN single point (20 atoms, 60 k-points, spin-polarised): 17 s on 8 vCPUs (Intel Xeon).", "NumPy and SciPy, dipolar sum over the spin density: 6 s on 8 vCPUs (Intel Xeon).", "r²SCAN single point with force-theorem magnetic anisotropy, continued from the converged state (20 atoms, 60 k-points, 480-point k-mesh for the non-self-consistent bands, spin-polarised): 4.6 min on 8 vCPUs (Intel Xeon).", "Together these used 40 vCPU-minutes."]}}